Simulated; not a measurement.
{"formula": "GaAl3As4", "space_group": "P-43m", "property": "point defect", "of": {"defect": "As vacancy"}, "method": {"name": "DD-RSH-CAM supercell at one k-point, with the atoms held where r²SCAN left them after a search in PBEsol, and corrected for its size", "program": "VASP 6.6.1, with our DFT code for the band gap and the permittivities, and pydefect 0.10.1 for the correction", "known_error": "Seven anion vacancies' levels were 0.2 eV from measured ones on average."}, "notes": ["The remaining notes are on the crystal's structure and ground state.", "The gap in r²SCAN is typically 20 to 30% too narrow, by our tests."], "structure": {"cell": {"a": 5.677}, "sites": [["Ga", "1a", 0, 0, 0], ["Al", "3c", 0, 0.5, 0.5], ["As", "4e", 0.2504, 0.2504, 0.2504]], "relaxed_in": "r²SCAN", "starting_structure": "an ordered model of a disordered alloy, made by putting other elements into a structure from the Materials Project or the Crystallography Open Database and relaxing it with the learned potential PET-OMat"}, "values": {"host_band_gap_eV": 2.11, "stable_charges": [3, 1, -1], "further_charges_may_be_stable": true, "transition_levels": [{"charges": "+3/+1", "above_valence_band_eV": 0.44, "below_conduction_band_eV": 1.67}, {"charges": "+1/-1", "above_valence_band_eV": 1.22, "below_conduction_band_eV": 0.89}]}, "ground_state": {"method": "r²SCAN", "program": "our DFT code", "energy_above_hull_meV_per_atom": 3, "magnetic_order": "none"}, "notes_on_the_results": {"notes": ["Charges from +3 to −3 were calculated, in a supercell of 48 atoms whose images lie 9.8 Å apart. There, at one mean-value k-point, away from Γ, VASP relaxed 19 defect structures with PBEsol, and then, with r²SCAN, the best at each charge that the defect held. A relaxation stops, often at its first step in the second functional, once it is predicted to gain under 4 meV more in the first or 8 meV in the second, and that gain is counted. One that runs out of steps may have up to 50 meV left. The size correction (after Kumagai and Oba) uses a static permittivity of 11.0.", "VASP then ran DD-RSH-CAM on seven of the defect's structures and on the perfect cell, with the atoms held. Those are the states that were stable in r²SCAN or might become so, and the hybrid hasn't tested any other charge. The valence-band top is the perfect cell's highest level, moved by r²SCAN's step from its k-point to the true top, and the gap of 2.1 eV is DD-RSH-CAM's by our DFT code. DD-RSH-CAM's share of exact exchange falls from 100% at short range to 11% at long range, which is the inverse of the crystal's electronic permittivity, and is half way between at 0.4 Å.", "As the Fermi level rises through the gap, the defect's charge goes from +3 to +1, then −1. (+3/+1) lies 0.44 eV above the valence-band top and 1.67 eV below the conduction-band bottom. It takes more than one electron at once, but there the charge +2 lies 0.09 eV higher, so near that a negative U isn't shown. (+1/−1) lies 1.22 eV above the valence-band top and 0.89 eV below the conduction-band bottom. It takes more than one electron at once (negative U), and there the charge 0 lies 0.11 eV higher.", "Counting from the valence-band top, the study from r²SCAN's energies, in HSE06's gap of 1.9 eV, has (+3/+1) at 0.25 eV; (+1/−1) at 1.06 eV. That puts (+3/+1) 1.65 eV and (+1/−1) 0.84 eV below HSE06's conduction-band bottom.", "At a charge of +3, its nearest Ga (at first 2.46 Å away) moves about 0.55 Å outwards, and its 3 nearest Al (at first 2.46 Å away) move about 0.55 Å outwards. At a charge of +1, its nearest Ga (at first 2.46 Å away) moves about 0.45 Å outwards, and its 3 nearest Al (at first 2.46 Å away) move about 0.2 Å inwards. At a charge of −1, its nearest Ga (at first 2.46 Å away) moves about 0.4 Å inwards, and its 3 nearest Al (at first 2.46 Å away) move about 0.35 Å inwards."]}, "run_times": {"this_property": ["Our DFT code, r²SCAN DFPT permittivity and Born charges with their ground state (8 atoms, 5×5×5 k-mesh, 5×5×5 k-mesh for the density and further k-points of its own for the field's response): 31 s on 4 vCPUs (AMD EPYC).", "Our DFT code, RPA@r²SCAN dielectric matrix at one q-point with its ground state (8 atoms, 4 k-points, 763 empty bands, 150 eV screening cutoff): 10 s on 16 vCPUs (AMD EPYC).", "Our DFT code, DD-RSH-CAM single point (8 atoms, 54 k-points): 17 s on 16 vCPUs (AMD EPYC).", "Our DFT code, DD-RSH-CAM's screened stand-in single point with band energies (8 atoms, 54 k-points, bands at 1 k-point): 25 s on 16 vCPUs (AMD EPYC).", "Our DFT code, r²SCAN single point (8 atoms, 54 k-points): 6 s on 4 vCPUs (AMD EPYC).", "Our DFT code, HSE06 single point with band energies (8 atoms, 54 k-points, bands at 1 k-point): 14 s on 16 vCPUs (AMD EPYC).", "Our DFT code, r²SCAN single point with band energies (8 atoms, 5×5×5 k-mesh, bands at 4 k-points): 4 s on 4 vCPUs (AMD EPYC).", "Our DFT code, r²SCAN DFPT Γ-point phonons, permittivity and Born charges with their ground state (8 atoms, 5×5×5 k-mesh, 5×5×5 k-mesh for the density and further k-points of its own for the field's response): 24 s on 16 vCPUs (AMD EPYC).", "pydefect, finite-size charge corrections, 28 runs: 2 s each on 4 vCPUs, summing to 56 s.", "Its runs, timed or not, include those on the perfect crystal, and the semilocal search for the defect's structures."]}}